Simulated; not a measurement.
{"formula": "NpPt", "space_group": "Cmcm", "property": "orbital make-up of the electronic states", "method": {"name": "r²SCAN, with Löwdin's projections of the states", "program": "our DFT code", "known_error": "In our tests on 61 crystals, our DFT code and VASP agreed within 0.05 eV on a centre and 1 point on a share nine times in ten, but another choice of orbitals often changes a share by 10 to 60% of itself, and typically moves a centre by 0.1 eV, or by 0.3 for an early metal's d and 0.7 for a metal's p."}, "notes": ["Our DFT code projects the states on free atoms' orbitals, made orthogonal by Löwdin's method, and our own script averages over energy, so counts and shares are approximate.", "A shell's centre is the mean energy of the middle 80% of its filled states, over all its element's atoms, and its marks are the means around their 10% and 90% points. Its count includes its share of the bonds, so a formally empty shell has one too.", "Energies are from the Fermi level, and states are counted down to −12 eV, or −17 for Np 6d. A shell may have gaps between its marks, so its centre is a mean and needn't be a level. Weight in a distant band can pull a mark far out, and the centre too.", "In reality the 5f states of Np are much changed by spin–orbit coupling and by correlation, which are left out, so their figures are only a rough guide.", "Densities of states are of both spins, and are converged to about 5%, except beside narrow peaks and in dips. Those at the Fermi level are averaged over about 0.1 eV, so beside a steep edge they take in its tail.", "The rest of the states lies in shells that aren't named, such as most elements' outer s, or in no orbital, as between the atoms. Most metals' empty p shells aren't projected on, so their neighbours' counts and shares take in part of that weight.", "The d shell of Np is wide enough to take in part of the neighbours' states, so its weight in the filled states and at the Fermi level can be too high.", "These states are calculated without spin–orbit coupling, which would split Pt 5d.", "The remaining notes are on the crystal's structure and ground state.", "A partly filled 5f shell has several states in r²SCAN, and a calculation can end in one that is up to 0.1 eV per atom above the lowest, with another gap and another ranking of the magnetic orders. In our tests, r²SCAN's volumes for metals with moments on uranium, plutonium or americium ran from 6% too small to 15% too large.", "The ground state's moments on neptunium are the spins alone, without the orbital moments that spin–orbit coupling brings. The real moments on neptunium, and their order, may be quite different, and in many such metals they vanish.", "DFT can miss strong correlation in the 5f bands of neptunium, so the real states at the Fermi level may be quite different.", "r²SCAN can give a metal moments that are too large, or that the real one lacks, and can choose the wrong order."], "caution": "The crystal's structure or ground state is in some doubt; see the notes after the results.", "values": {"filled_shells": {"Np 6d": {"electrons_per_atom": 2.3, "centre_eV": -2.95, "lower_mark_eV": -5.1, "upper_mark_eV": -0.4}, "Np 5f": {"electrons_per_atom": 4.1, "centre_eV": -0.85, "lower_mark_eV": -2.3, "upper_mark_eV": -0.5}, "Pt 5d": {"electrons_per_atom": 8.8, "centre_eV": -3.68, "lower_mark_eV": -4.8, "upper_mark_eV": -2.5}}, "states_at_the_fermi_level_per_eV_per_atom": 0.71, "mean_states_per_eV_per_atom_in_ranges_from_the_fermi_level": {"−1.5 to 0 eV": 1.63, "−0.3 to 0 eV": 0.79, "0 to 0.3 eV": 0.7, "0 to 1.5 eV": 1.37}, "shares_at_the_fermi_level_percent": {"Np 6d": 44, "Np 5f": 29, "Pt 5d": 9, "the rest": 17}, "states_at_the_fermi_level_per_eV_per_atom_of_its_element": {"Np 6d": 0.63, "Np 5f": 0.42, "Pt 5d": 0.13}}, "structure": {"cell": {"a": 3.874, "b": 10.844, "c": 4.434}, "sites": [["Np", "4c", 0, 0.136, 0.25], ["Pt", "4c", 0, 0.4066, 0.25]], "relaxed_in": "r²SCAN", "starting_structure": "a calculated one from the Materials Project"}, "ground_state": {"method": "r²SCAN", "program": "our DFT code", "energy_above_hull_meV_per_atom": 0, "magnetic_order": "antiferromagnetic"}, "notes_on_the_results": {"notes": ["Within 1.5 eV of the Fermi level the density of states, per eV and atom and averaged over about 0.1 eV, is highest (3.76) at −0.80 eV. It stays above half of that from −1.03 to −0.48 eV. Within 1.5 eV of the Fermi level it is lowest (0.20) at the lower end of that range.", "The remaining notes are on the crystal's structure and ground state.", "In its magnetic order, a distortion strains the crystal by up to 0.2% and shifts atoms by up to 0.03 Å, which is averaged out in the structure that is given.", "Spin–orbit coupling takes the ground state's density of states at the Fermi level from 0.71 to 0.87 per eV per atom. So large a change may come from a sharp peak, and is then unreliable."]}, "run_times": {"this_property": ["Our DFT code, r²SCAN single point with density of states (8 atoms, 7×7×7 k-mesh, 12×12×12 k-mesh for the density of states, spin-polarised): 5.5 min on 32 vCPUs (AMD EPYC)."]}}